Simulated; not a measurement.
{"formula": "SrCaZrTiO6", "space_group": "F-43m", "property": "Bader charges", "method": {"name": "r²SCAN, with Bader's analysis of the density", "program": "our DFT code", "known_error": "In our tests on over 100 crystals, our DFT code's and VASP's mean charges of an element differed by 0.01 e in the median, and by about 0.3 e at most, in perchlorates, where our DFT code's match a calculation with all the electrons."}, "notes": ["A Bader charge is not an oxidation state: in a salt it's usually smaller, and in an alloy it also counts how the atoms share the space.", "Our own script averages the atoms' charges, and gives any maximum of the density on a bond between two like atoms of a non-metal or metalloid to those atoms.", "The remaining notes are on the crystal's structure and ground state.", "The gap in r²SCAN is typically 20 to 30% too narrow, by our tests."], "structure": {"cell": {"a": 8.005}, "sites": [["Sr", "4a", 0, 0, 0], ["Ca", "4b", 0.5, 0.5, 0.5], ["Zr", "4c", 0.25, 0.25, 0.25], ["Ti", "4d", 0.75, 0.75, 0.75], ["O", "24g", 0.5074, 0.25, 0.25]], "relaxed_in": "r²SCAN", "starting_structure": "a calculated one from the Materials Project"}, "values": {"mean_charges_e": {"Sr": 1.64, "Ca": 1.66, "Zr": 2.63, "Ti": 2.37, "O": -1.38}, "mean_basin_volumes_Å3": {"Sr": 16.3, "Ca": 13.3, "Zr": 9.5, "Ti": 6.5, "O": 13.8}}, "ground_state": {"method": "r²SCAN", "program": "our DFT code", "energy_above_hull_meV_per_atom": 86, "magnetic_order": "none"}, "run_times": {"this_property": ["Our DFT code, r²SCAN single point with Bader charges (10 atoms, 7×7×7 k-mesh): 8 s on 4 vCPUs (AMD EPYC)."]}}